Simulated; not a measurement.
{"formula": "Ca3AsN", "space_group": "Pnma", "property": "surface energy and band edges", "of": {"face": "(1 2 1)", "termination": "4 Ca, with Ca at 1.20 Å beneath it as cut"}, "method": {"name": "r²SCAN on a slab, with HSE06 for the band edges that are marked so", "program": "dft", "known_error": "In our tests on ten faces, ionisation energies were on average 0.4 eV off in HSE06 and 0.8 in r²SCAN, and up to 1.1 and 1.7 too low (MgO), and seven faces' affinities 0.3 and 0.4 eV off on average, and up to 0.9 and 1.2; the surface energy is untested."}, "notes": ["The band edges are the crystal's own, and leave out the face's states in the gap.", "The slab is bare and stoichiometric. A learned potential (PET-OMat) chose its cut and starting positions, from which r²SCAN relaxed it, with its middle held. A reconstruction may have been missed.", "The remaining notes are on the crystal's structure and ground state.", "The gap in r²SCAN is typically 20 to 30% too narrow, by our tests."], "caution": "Some of these results are doubtful; see the notes after them.", "values": {"surface_energy_J_per_m2": 0.93, "ionisation_energy_eV": 1.85, "electron_affinity_eV": 0.59, "ionisation_energy_hse06_eV": 2.05, "electron_affinity_hse06_eV": 0.35, "gap_at_face_eV": 0.7, "empty_surface_states_below_conduction_bottom_eV": 0.56, "tensile_surface_stress_averaged_over_directions_N_per_m": 0.7, "outer_atoms_move_out_from_slab_middle_A": {"Ca": -0.37}}, "structure": {"cell": {"a": 6.699, "b": 9.502, "c": 6.701}, "sites": [["Ca", "4c", 0.0062, 0.25, 0.0396], ["Ca", "8d", 0.2186, 0.0204, 0.7186], ["As", "4c", 0.4834, 0.25, -0.0019], ["N", "4a", 0, 0, 0]], "relaxed_in": "r²SCAN", "starting_structure": "a measured one from the Crystallography Open Database", "slab": {"atoms": 120, "thickness_A": 20.1, "surface_cell": {"a": 9.48, "b": 13.42, "gamma": 90.0}}}, "ground_state": {"method": "r²SCAN", "program": "dft", "energy_above_hull_meV_per_atom": 0, "magnetic_order": "none"}, "notes_on_the_results": {"notes": ["The lowest of the face's empty states lies only 1.15 eV under the vacuum level, and so may reach well outside the face.", "The cut breaks 11.0 Ca–As (3.06 to 3.51 Å) and 6.3 Ca–N (2.39 to 2.40 Å) bonds per nm², besides 7.9 Ca–As (3.61 to 3.77 Å) contacts, for the two new faces together."]}, "run_times": {"this_property": ["The learned potential PET-OMat, first guess at the structure, which DFT may not use (20 atoms): 10 s on 4 vCPUs (AMD EPYC).", "The learned potential PET-OMat, screening and relaxations of candidate slabs, 4 runs (at most 128 atoms): from 64 s (1 face) to 9.7 min (12 faces) on 16 vCPUs, summing to 14 min.", "r²SCAN relaxation in a fixed cell, 2 runs (40 atoms, 6 k-points, cell with vacuum): 73 s (6 steps) and 1.9 min (5 steps) on 4 vCPUs.", "r²SCAN relaxation in a fixed cell (80 atoms, 4 k-points, cell with vacuum, 5 steps): 76 s on 16 vCPUs (AMD EPYC).", "r²SCAN single point, 5 runs: from 16 s (20 atoms, 90 k-points) to 2.7 min (40 atoms, 15 k-points, cell with vacuum) on 4 vCPUs, summing to 4.7 min.", "r²SCAN single point (40 atoms, 15 k-points, cell with vacuum): 37 s on 16 vCPUs (AMD EPYC).", "r²SCAN single point (80 atoms, 9 k-points, cell with vacuum): 5 s on one H100 GPU.", "r²SCAN relaxation in a fixed cell, 3 runs (cell with vacuum): from 65 s (60 atoms, 12 k-points, 6 steps) to 2.2 min (120 atoms, 6 k-points, 5 steps) on 16 vCPUs (AMD EPYC), summing to 4.7 min.", "r²SCAN single point, 6 runs (cell with vacuum): from 35 s (60 atoms, 15 k-points) to 2.8 min (60 atoms, 81 k-points) on 16 vCPUs (AMD EPYC), summing to 7.5 min.", "r²SCAN single point, 3 runs: from 11 s (20 atoms, 3×3×3 k-mesh) to 55 s (40 atoms, 6 k-points, cell with vacuum) on 4 vCPUs (AMD EPYC), summing to 2.0 min.", "r²SCAN single point with band energies, 3 runs (bands at 14 k-points, cell with vacuum): from 83 s (60 atoms, 15 k-points) to 4.0 min (120 atoms, 9 k-points) on 16 vCPUs (AMD EPYC), summing to 6.8 min.", "r²SCAN single point with band energies, 2 runs (20 atoms, bands at 1 k-point): 12 s (3×3×3 k-mesh) and 18 s (32 k-points) on 4 vCPUs (AMD EPYC).", "HSE06 single point (20 atoms, 32 k-points): 28 s on 32 vCPUs (AMD EPYC).", "HSE06 single point, 3 runs (cell with vacuum): from 1.8 min (40 atoms, 6 k-points) to 4.8 min (80 atoms, 4 k-points) on 16 vCPUs (AMD EPYC), summing to 8.6 min.", "Together these used 13 vCPU-hours and 5 s of an H100.", "These runs were for 4 cuts of its faces together."]}}